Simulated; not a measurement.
{"formula": "KLiZnS2", "space_group": "I-4m2", "property": "band gap", "method": {"name": "HSE06, without phonons or spin–orbit coupling, but for the values that name the coupling", "program": "dft", "known_error": "In our tests on 150 semiconductors to which it gave 1 to 4 eV, HSE06 missed the measured gap by 0.3 eV on average, and was up to about 1 eV too narrow in ionic ones."}, "notes": ["HSE06's band edges were sought on its k-mesh, at points where the ground state's bands lie at or near their edges, and where its own levels pointed to a narrower gap. So a place that symmetry doesn't fix is usually taken from those bands, and is only rough.", "Coordinates of k are in the reciprocal axes of the conventional cell."], "values": {"band_gap_eV": 3.67, "gap_type": "indirect", "valence_top_at": "near k = (0.12, 0.12, 0)", "conduction_bottom_at": "Γ", "least_direct_gap_eV": 3.72, "least_direct_gap_at": "Γ", "band_gap_with_spin_orbit_eV": 3.67}, "structure": {"cell": {"a": 3.939, "c": 13.222}, "sites": [["K", "2a", 0, 0, 0], ["Li", "2c", 0, 0.5, 0.25], ["Zn", "2d", 0, 0.5, 0.75], ["S", "4e", 0, 0, 0.3516]], "relaxed_in": "r²SCAN", "starting_structure": "a calculated one from the Materials Project"}, "ground_state": {"method": "r²SCAN", "program": "dft", "energy_above_hull_meV_per_atom": 0, "band_gap_eV": 3.11, "magnetic_order": "none"}, "notes_on_the_results": {"notes": ["At their nearest, the two edges' k-points lie 0.28 Å⁻¹ apart.", "Spin–orbit coupling doesn't change the gap in r²SCAN on this structure, and so is taken not to change HSE06's."]}, "run_times": {"this_property": ["HSE06 single point with band energies (5 atoms, 75 k-points, bands at 3 k-points): 6 s on 16 vCPUs (AMD EPYC).", "r²SCAN+SOC single point with band energies (5 atoms, 100 k-points, with a search for the band edges over many further k-points): 5 s on 16 vCPUs (AMD EPYC).", "Together these used 2.9 vCPU-minutes.", "Of these, the runs added for a study of the band edges with spin–orbit coupling (methods run: r²SCAN+SOC) used 80 vCPU-seconds.", "A calculation may also rest on runs that weren't added for it."]}}